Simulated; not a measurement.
{"material": "amorphous SiO₂/largely crystalline HfO₂ with an oxide layer of 75% Ge and 25% Pr", "family": "dipole layers between amorphous silica and largely crystalline hafnia", "design": {"dopant": "Ge", "codopant": "Pr", "share": 25}, "added_cations_1e14_per_cm2": {"Ge": 5.44, "Pr": 1.81}, "method": "Learned potentials made this structure. NEP89 quenched the two films, and PET-MAD relaxed them, and then, with every mass set to 25 u, melted the middle of the stack at 5000 K, held it at 3200 K for 4.5 ps, cooled it to 1400 K in 9 ps and then to 100 K, and relaxed it. r²SCAN in our DFT code at 500 eV (PAW, Γ point, dipole correction) then relaxed it for up to 12 steps, towards 0.12 eV/Å. Atoms tagged 0 stayed where the potentials put them, and those tagged 2 moved as one body. The undoped stacks' and crystalline oxides' values were calculated beforehand in our DFT code, with the same PAW files. A threshold shift is the vacuum step of a blank, which is the same stack with a layer of HfO₂, less this stack's. The learned potential is poor for open 4f shells, so it melted La in place of Pr, and only the DFT relaxation tells the two apart. There Pr is trivalent, with its 4f electrons held in the core, so their levels are left out of the gap.", "check_against_measurements": "This method missed its check: for six elements, differences between mean shifts were 0.32 V off, where 0.25 was allowed and predicting no change gives 0.44. That supports a large change's direction, and not its size. The other quantities are unchecked. No measured shift was compared for Ge. No measured shift was compared for Pr.", "limits": "There is no silicon channel, gate metal or fixed charge, and the layer was put at the interface by hand. The potentials have no explicit long-range electrostatics. PET-MAD's energies favour large dipoles more than r²SCAN's do, so it probably exaggerates differences between layers. The slab's free faces can set its gap. The melt's height is fixed by an assumed volume for each oxide, which the added thickness mostly repeats.", "note": "This is one small glass. Its step scatters from glass to glass by 0.6 to 1.2 V, depending on the layer, so only the mean of many is a prediction. A state's shares are as our DFT code divides it among the atoms, and another division would give other shares.", "caution": "Some of these results are doubtful; see the notes after them.", "zero_of_the_shifts": "The blank only adds HfO₂ to HfO₂, which should shift nothing, yet its vacuum step lies 0.26 ± 0.05 V from that of the stack with no layer, for an unknown cause. So the zero of these shifts is unsure by about that much, and those from the blank were mostly more negative than the measured ones. This layer's mean shift is negative from the blank and positive from the stack with no layer, so the calculation doesn't show which way it moves a threshold.", "threshold_shift_of_all_cells_V": {"mean": -0.194, "standard_error": 0.071, "cells": 126, "mean_from_the_stack_with_no_layer": 0.079}, "r2SCAN": {"vacuum_step_hafnia_less_silica_eV": -1.536, "slab_gap_eV": 4.024, "highest_filled_state_shares": {"O": 0.95, "Si": 0.0, "Hf": 0.04, "Ge": 0.0, "Pr": 0.0}, "lowest_empty_state_shares": {"O": 0.57, "Si": 0.04, "Hf": 0.14, "Ge": 0.23, "Pr": 0.02}, "threshold_shift_V": -0.086, "largest_force_left_eV_per_angstrom": 0.438, "dopants": {"Ge": {"effective_coordination_number": 4.02, "oxygen_bond_angstrom": 1.767, "share_of_its_oxygens_on_Si": 0.48, "share_of_its_oxygens_on_Hf": 0.33}, "Pr": {"effective_coordination_number": 5.75, "oxygen_bond_angstrom": 2.46, "share_of_its_oxygens_on_Si": 0.23, "share_of_its_oxygens_on_Hf": 0.69}}, "Si_O_Si_bridges": 41, "oxygens_on_one_Si": 14, "O_O_bonds": 0}, "structure_from_the_learned_potentials": {"cell_angstrom": [10.5, 10.5, 29.0], "elements": "O Si O Si O O O Si Si Si Si O O O O O O O Si O O O O O O O O Si Si O O O Si Si Si Si O O O O O Si O Si Si O O Si O O O Si Si Si O O Si O O O O O O O O O O Si Si O O Si O O O O Hf O Hf O Hf O O O O O O O Hf O O O O Hf O Hf Hf Hf Hf Hf O O O O O O O O Hf Hf O O O O O O O O Hf Hf O O Hf O Hf O O Hf O Hf O Hf O O Hf O Hf O Hf Hf O Hf O O O O Ge Ge Ge O O O O O Pr O O Ge Ge O Ge O Pr O O O O", "tags": "11100011011101111000110011011101001011001111000111100000000100000100000112211211111112122112122122112222121111211122211212222222211211212212112211111111111111111111111", "positions_angstrom": [[8.325, 3.88, 11.378], [2.087, 2.82, 15.196], [6.601, 2.747, 9.722], [8.991, 2.382, 6.319], [5.299, 9.043, 7.218], [9.316, 6.219, 5.233], [1.373, 0.889, 12.621], [8.237, 0.522, 11.872], [4.609, 7.704, 7.801], [2.05, 3.347, 11.031], [5.682, 10.036, 13.451], [1.876, 10.043, 10.044], [9.418, 9.768, 7.581], [9.214, 1.61, 12.622], [7.038, 5.398, 9.679], [6.192, 7.124, 16.124], [4.109, 5.407, 9.532], [3.86, 3.095, 8.107], [1.38, 1.75, 6.678], [6.755, 5.609, 5.226], [1.718, 1.999, 16.556], [4.678, 7.859, 9.409], [10.026, 8.776, 5.232], [5.055, 3.831, 5.967], [5.715, 4.207, 11.691], [8.302, 0.87, 10.274], [8.08, 2.36, 7.673], [3.745, 6.835, 10.233], [9.794, 4.577, 11.211], [10.146, 5.502, 12.491], [10.437, 7.407, 7.431], [6.729, 0.378, 12.468], [5.292, 5.45, 5.899], [2.692, 6.386, 6.25], [2.599, 0.822, 9.389], [8.342, 5.941, 8.859], [4.081, 6.666, 11.793], [9.631, 5.432, 9.795], [0.071, 2.704, 6.592], [8.96, 0.892, 5.615], [1.943, 4.175, 9.649], [0.095, 1.489, 13.455], [0.442, 3.377, 11.353], [1.352, 8.601, 10.507], [9.948, 10.167, 6.082], [8.339, 5.241, 7.418], [8.464, 3.611, 5.4], [7.462, 1.568, 9.008], [8.892, 9.562, 12.369], [1.486, 8.52, 12.125], [5.751, 0.022, 14.967], [4.161, 2.634, 6.584], [5.199, 0.071, 7.733], [8.218, 5.172, 5.799], [0.951, 0.298, 6.08], [2.693, 2.35, 5.913], [10.4, 7.28, 5.8], [2.547, 5.174, 7.343], [3.906, 0.121, 8.712], [10.369, 8.518, 9.849], [8.208, 7.57, 8.7], [5.4, 6.366, 7.266], [3.919, 6.022, 5.216], [6.625, 0.3, 8.441], [1.715, 1.569, 8.242], [2.758, 1.93, 10.594], [4.995, 1.237, 6.607], [9.597, 8.398, 8.43], [3.162, 4.442, 8.671], [3.12, 7.67, 7.144], [1.366, 6.71, 5.398], [6.898, 4.075, 10.616], [9.843, 3.893, 17.793], [1.666, 9.75, 23.78], [1.667, 6.253, 23.784], [6.397, 8.069, 18.642], [3.544, 4.926, 19.574], [1.664, 2.75, 23.78], [9.568, 5.669, 14.368], [7.905, 6.641, 14.042], [3.997, 0.865, 19.665], [4.09, 6.675, 17.894], [2.789, 2.535, 19.451], [5.201, 6.194, 20.144], [7.999, 2.832, 19.632], [4.071, 4.503, 21.771], [10.439, 7.988, 14.25], [9.32, 4.508, 21.769], [2.816, 8.001, 23.356], [5.224, 9.783, 20.211], [0.05, 2.884, 20.125], [9.324, 8.0, 21.771], [1.581, 7.861, 17.467], [2.813, 1.001, 23.353], [6.592, 1.003, 21.967], [2.147, 6.056, 16.449], [0.23, 9.751, 22.251], [5.481, 6.252, 22.255], [4.291, 8.033, 19.602], [8.325, 8.153, 19.651], [9.317, 1.007, 21.768], [1.346, 4.503, 21.966], [9.357, 9.755, 23.719], [9.355, 2.755, 23.72], [2.56, 6.967, 14.619], [9.359, 6.252, 23.726], [7.935, 10.145, 19.255], [8.795, 3.953, 15.041], [1.076, 7.973, 19.404], [9.187, 4.624, 19.662], [6.596, 4.504, 21.965], [10.211, 0.303, 14.552], [2.007, 4.746, 18.189], [0.291, 5.887, 15.89], [4.067, 1.002, 21.77], [6.918, 6.252, 23.783], [4.108, 9.753, 23.728], [5.931, 8.41, 13.437], [6.275, 2.762, 18.464], [8.062, 1.003, 23.352], [5.177, 1.102, 18.022], [4.108, 6.25, 23.724], [8.067, 8.002, 23.354], [1.351, 8.002, 21.964], [2.813, 4.5, 23.354], [6.914, 2.754, 23.781], [6.598, 8.001, 21.966], [5.477, 2.754, 22.254], [6.917, 9.751, 23.781], [9.211, 1.075, 19.691], [0.002, 1.051, 18.198], [5.479, 9.751, 22.255], [0.037, 9.658, 20.197], [0.688, 2.76, 14.278], [0.228, 2.753, 22.251], [7.212, 4.417, 17.341], [8.065, 4.503, 23.354], [1.342, 1.002, 21.964], [1.189, 2.838, 18.316], [0.23, 6.253, 22.255], [5.324, 2.477, 20.198], [6.094, 6.137, 17.912], [4.073, 8.008, 21.773], [4.104, 2.752, 23.723], [9.664, 8.201, 18.29], [2.628, 6.746, 19.984], [8.524, 3.446, 16.652], [1.684, 8.176, 13.81], [2.827, 0.481, 13.55], [10.466, 6.263, 20.105], [4.986, 4.319, 18.301], [2.582, 4.296, 15.499], [7.855, 6.093, 19.323], [8.509, 9.253, 15.612], [6.68, 9.967, 16.916], [7.783, 1.892, 17.07], [2.202, 9.686, 14.628], [4.437, 5.082, 12.474], [9.256, 9.318, 14.059], [4.206, 10.327, 12.748], [6.224, 6.944, 14.383], [3.224, 1.931, 14.415], [0.368, 9.801, 16.732], [2.81, 9.493, 19.334], [2.219, 7.324, 9.997], [5.133, 5.574, 14.013], [2.975, 4.089, 12.186]]}, "structure_after_r2SCAN": {"cell_angstrom": [10.5, 10.5, 29.0], "elements": "O Si O Si O O O Si Si Si Si O O O O O O O Si O O O O O O O O Si Si O O O Si Si Si Si O O O O O Si O Si Si O O Si O O O Si Si Si O O Si O O O O O O O O O O Si Si O O Si O O O O Hf O Hf O Hf O O O O O O O Hf O O O O Hf O Hf Hf Hf Hf Hf O O O O O O O O Hf Hf O O O O O O O O Hf Hf O O Hf O Hf O O Hf O Hf O Hf O O Hf O Hf O Hf Hf O Hf O O O O Ge Ge Ge O O O O O Pr O O Ge Ge O Ge O Pr O O O O", "tags": "11100011011101111000110011011101001011001111000111100000000100000100000112211211111112122112122122112222121111211122211212222222211211212212112211111111111111111111111", "positions_angstrom": [[8.254, 3.858, 11.312], [1.562, 2.743, 15.163], [6.534, 2.755, 9.653], [8.991, 2.382, 6.319], [5.299, 9.043, 7.218], [9.316, 6.219, 5.233], [0.945, 0.88, 12.523], [7.889, 0.471, 11.796], [4.609, 7.704, 7.801], [1.98, 3.34, 11.016], [5.225, 10.169, 13.144], [1.852, 10.025, 10.007], [9.418, 9.768, 7.581], [8.764, 1.576, 12.628], [7.015, 5.414, 9.657], [5.629, 7.38, 15.929], [4.089, 5.426, 9.518], [3.86, 3.095, 8.107], [1.38, 1.75, 6.678], [6.755, 5.609, 5.226], [1.144, 1.9, 16.529], [4.647, 7.869, 9.408], [10.026, 8.776, 5.232], [5.055, 3.831, 5.967], [5.642, 4.191, 11.624], [8.229, 0.856, 10.24], [8.08, 2.36, 7.673], [3.687, 6.852, 10.206], [9.71, 4.574, 11.177], [9.906, 5.558, 12.439], [10.437, 7.407, 7.431], [6.296, 0.43, 12.14], [5.292, 5.45, 5.899], [2.692, 6.386, 6.25], [2.586, 0.811, 9.391], [8.342, 5.941, 8.859], [3.986, 6.651, 11.761], [9.624, 5.419, 9.761], [0.071, 2.704, 6.592], [8.96, 0.892, 5.615], [1.932, 4.165, 9.633], [-0.352, 1.354, 13.413], [0.379, 3.425, 11.345], [1.291, 8.611, 10.488], [9.948, 10.167, 6.082], [8.339, 5.241, 7.418], [8.464, 3.611, 5.4], [7.436, 1.579, 8.986], [8.401, 9.498, 12.342], [1.295, 8.534, 12.094], [5.242, 0.196, 14.635], [4.161, 2.634, 6.584], [5.199, 0.071, 7.733], [8.218, 5.172, 5.799], [0.951, 0.298, 6.08], [2.693, 2.35, 5.913], [10.4, 7.28, 5.8], [2.547, 5.174, 7.343], [3.906, 0.121, 8.712], [10.312, 8.533, 9.855], [8.208, 7.57, 8.7], [5.4, 6.366, 7.266], [3.919, 6.022, 5.216], [6.625, 0.3, 8.441], [1.715, 1.569, 8.242], [2.67, 1.91, 10.613], [4.995, 1.237, 6.607], [9.597, 8.398, 8.43], [3.162, 4.442, 8.671], [3.12, 7.67, 7.144], [1.366, 6.71, 5.398], [6.832, 4.073, 10.554], [8.871, 3.961, 17.488], [0.566, 9.788, 23.457], [0.566, 6.29, 23.461], [5.372, 8.157, 18.404], [2.578, 4.8, 19.354], [0.564, 2.788, 23.457], [9.042, 5.782, 14.18], [7.644, 7.273, 13.967], [2.976, 0.905, 19.288], [3.212, 6.928, 17.402], [1.737, 2.62, 19.284], [4.133, 6.246, 19.79], [6.971, 2.826, 19.288], [2.971, 4.54, 21.447], [10.031, 7.937, 14.172], [8.22, 4.546, 21.446], [1.716, 8.039, 23.032], [4.114, 9.828, 19.897], [-0.997, 2.91, 19.81], [8.224, 8.038, 21.448], [0.587, 7.776, 17.202], [1.713, 1.038, 23.03], [5.491, 1.041, 21.644], [1.532, 6.038, 16.287], [-0.87, 9.788, 21.928], [4.381, 6.29, 21.932], [3.198, 8.084, 19.197], [7.207, 8.217, 19.428], [8.217, 1.045, 21.445], [0.246, 4.54, 21.643], [8.257, 9.792, 23.396], [8.255, 2.793, 23.397], [2.101, 6.902, 14.513], [8.258, 6.29, 23.403], [6.918, 10.219, 18.919], [7.909, 4.23, 14.748], [-0.078, 7.862, 19.066], [8.084, 4.62, 19.338], [5.495, 4.541, 21.641], [9.818, 0.088, 14.394], [1.084, 4.759, 17.966], [-0.302, 5.702, 15.659], [2.967, 1.04, 21.447], [5.818, 6.29, 23.46], [3.008, 9.791, 23.405], [5.451, 8.536, 13.165], [5.266, 2.839, 18.111], [6.962, 1.04, 23.029], [4.24, 1.147, 17.718], [3.008, 6.288, 23.4], [6.967, 8.039, 23.031], [0.25, 8.039, 21.641], [1.713, 4.538, 23.031], [5.814, 2.792, 23.458], [5.498, 8.039, 21.643], [4.377, 2.791, 21.931], [5.816, 9.789, 23.458], [8.277, 1.059, 19.359], [-0.979, 1.157, 17.826], [4.378, 9.789, 21.932], [-1.012, 9.751, 19.859], [0.148, 2.642, 14.279], [-0.872, 2.79, 21.928], [6.29, 4.549, 17.088], [6.965, 4.54, 23.031], [0.242, 1.039, 21.64], [0.194, 2.913, 18.056], [-0.87, 6.291, 21.931], [4.245, 2.652, 19.849], [5.159, 6.238, 17.657], [2.972, 8.046, 21.45], [3.004, 2.79, 23.4], [8.588, 8.063, 18.137], [1.626, 6.764, 19.574], [7.557, 3.574, 16.306], [1.263, 8.176, 13.774], [2.4, 0.468, 13.436], [9.456, 6.176, 19.817], [3.979, 4.434, 17.944], [2.044, 4.221, 15.47], [6.774, 6.139, 19.144], [7.998, 9.417, 15.627], [5.953, 10.006, 16.637], [6.763, 2.044, 16.668], [1.865, 9.668, 14.571], [4.357, 5.06, 12.393], [8.632, 9.068, 14.044], [3.731, 10.424, 12.485], [5.856, 7.199, 14.212], [2.719, 1.881, 14.396], [0.022, 10.014, 16.554], [1.788, 9.682, 18.757], [2.165, 7.34, 9.98], [5.091, 5.624, 13.899], [2.908, 4.065, 12.176]]}, "notes_on_the_results": {"known_limit": "Where our DFT code holds a lanthanide's 4f shell in the core, it uses pslibrary's PAW files with an added f projector. That projector was set by agreement with VASP, so a repeat in VASP isn't wholly independent. "}, "run_times": ["melt and quench of 2 cells with the learned potential PET-MAD, 64 runs (167 atoms): 2,354 to 7,652 s each on 4 vCPUs (AMD EPYC, Intel Xeon).", "r²SCAN relaxation in our DFT code, 128 runs (167 atoms): 115 to 1,089 s each on 16 vCPUs (AMD EPYC, Intel Xeon).", "HSE06 single point in our DFT code, 4 runs (167 atoms): 449 to 905 s each on 16 vCPUs (AMD EPYC, Intel Xeon)."]}